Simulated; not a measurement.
{"formula": "AuNb2Se6", "space_group": "C2/m", "property": "optical response and colour of a metal", "method": {"name": "r²SCAN+rVV10", "program": "dft", "known_error": "In our tests on 21 metals, its reflectance near 633 nm missed the measured one by 4 percentage points in the median, but by 19 to 28 in copper, TiN and AuAl₂, and in an earlier test by 38 in VN."}, "notes": ["The spectrum is that of independent particles, without local fields or spin–orbit coupling. The free electrons' damping isn't calculated, but taken as 0.1 eV. The transitions between bands are smeared by 0.1 eV, and their lifetimes, which would smooth peaks and dips, are left out.", "A reflectance is a flat surface's at normal incidence, and the colour is that of its mirror reflection in daylight. They and ε are means over polarisations. The film is free-standing and has that mean ε, and the sunlight is AM1.5G. The sphere is far smaller than the wavelength, and a value for a range is a mean over photon energy. The dip is the lowest clear local minimum from 390 to 750 nm, and its place is only rough.", "Local fields would change ε most for light polarised perpendicular to its layers.", "The lowest plasmon is taken as the first energy at which ε₁ rises through zero with an ε₂ under 2, or under 5 if that zero is sharp. The strongest peak of energy loss can lie far higher. Over 8 eV ε₁ often grazes zero, so the plasmon can be many eV wide, and another zero could have counted. Its energy hasn't been tested against measurement."], "values": {"unscreened_plasma_energy_of_free_electrons_eV": 2.18, "least_unscreened_plasma_energy_over_polarisations_eV": 0.69, "polarisation_of_plasmon_and_onset": "in the direction in which the crystal conducts best", "lowest_plasmon_eV": 20.17, "interband_onset_eV": null, "reflectance_percent": {"450 nm": 38, "550 nm": 39, "633 nm": 37, "650 nm": 37}, "permittivity_at_633_nm": {"ε1": 12, "ε2": 9.0}, "dip_in_reflectance": {"wavelength_nm": 400, "reflectance_percent": 35}, "interband_ε2": {"0.5 eV": 16, "0.75 eV": 13, "1 eV": 11, "1.25 eV": 7.3, "1.5 eV": 5.9, "2 eV": 9.3, "3 eV": 8.8, "5 eV": 11}, "colour_CIELAB": {"L*": 68, "a*": -2, "b*": 1, "C*": 3}, "sunlight_absorbed_by_an_opaque_piece_percent": 62, "daylight_through_a_10_nm_film_percent": 34, "width_of_hyperbolic_range_eV": 0.29, "absorption_of_a_small_sphere_in_water_um2_per_um3": {"400 to 700 nm": 10, "700 to 1350 nm": 5.4}, "mean_interband_ε2_from_800_to_2500_nm": 10}, "structure": {"cell": {"a": 12.597, "b": 3.423, "c": 10.543, "beta": 116.24}, "sites": [["Au", "2a", 0, 0, 0], ["Nb", "4i", 0.3176, 0, 0.7083], ["Se", "4i", 0.01, 0, 0.2435], ["Se", "4i", 0.223, 0, 0.131], ["Se", "4i", 0.3413, 0, 0.46]], "relaxed_in": "r²SCAN+rVV10", "starting_structure": "a calculated one from the Alexandria database"}, "ground_state": {"method": "r²SCAN+rVV10", "program": "dft", "energy_above_hull_meV_per_atom": 20, "magnetic_order": "none"}, "notes_on_the_results": {"notes": ["The free electrons' plasma energy is 2.18 eV (3.4 along b, 1.4 at 56° from c and 0.7 at 30° from a). The plasmon is given for light polarised in the direction in which the crystal conducts best. That polarisation's ε₁ first rises through zero at 1.13 eV, but with an ε₂ of 6.5 that is too damped to count as a plasmon. The lowest zero that is sharp, or has little loss, is the plasmon at 20.17 eV.", "Up to 8 eV, the mean ε₂ of the transitions between bands has local peaks of 16 at 0.5 eV, 13 at 2.4 eV and 15 at 4.6 eV. For light polarised in the direction in which the crystal conducts best, the ε₂ of the transitions between bands is already over 1 at 0.3 eV, the lowest energy that is looked at, so no onset is given. A clear window, in which it stays under 1 just above the plasmon, is looked for only where the plasmon lies under 5 eV.", "At 633 nm, by axis, ε is 7.1 + 8.6i along b, 13 + 5.0i along a and 16 + 14i perpendicular to the ab plane. Depending on the polarisation, the reflectance runs from 34 to 44%, a contrast of 10 points.", "Between 0.5 and 5 eV, a small sphere of it in water absorbs with its most prominent peak at 1.15 eV, where its cross-section for each volume is 7.3 μm² per μm³ and ε is 0.31 + 6.3i for the polarisation that absorbs most. By 5 eV that cross-section has risen further, to 44. The sphere's plasmon needs ε₁ near −3.5 and a small ε₂.", "From 0.3 eV, the lowest energy that is looked at, to 0.59 eV the crystal is hyperbolic: ε₁ is negative for one polarisation and positive for another, and in both larger in size than ε₂. The loss matters least at 0.47 eV, where ε is −44 + 30i along b and 13 + 9.1i at 13° from a. Its upper end is set by the positive ε₁, and just beyond it ε is 9.2 + 9.4i at 7° from a."]}, "run_times": {"this_property": ["r²SCAN+rVV10 single point with independent-particle optics (9 atoms, 300 k-points, 139 bands, k·p interpolation between the k-points): 53 s on 16 vCPUs (AMD EPYC)."]}}